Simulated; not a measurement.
{"formula": "V3Cr", "space_group": "Immm", "property": "relaxed structure and formation energy", "method": {"name": "r²SCAN", "program": "dft", "known_error": "On alloys and other crystals with few anions or none in our tests, it missed measured formation enthalpies by 0.05 eV per atom and volumes by 1.5% on average. Its competing phases and elements may have used any of our builds. Put on one zero, their energies agreed within 0.13 meV per atom in nine of ten, but about one magnetic run in fifty ended in another state."}, "notes": ["A learned potential took the relaxation's first steps, and DFT finished it. No distortion of lower symmetry was looked for, except any that an order of spins or orbitals brings, so the crystal may be unstable against one.", "The hull is built from a list of measured and predicted phases of these elements, in the same method. Most of those were relaxed by a learned potential and then loosely by DFT, which in a few left the potential's cell as it was.", "In our tests the cohesive energies of 22 transition metals missed by 0.4 eV per atom on average, and a compound carries its elements' errors in proportion.", "The states at the Fermi level are averaged over about 0.1 eV.", "A label such as V1 counts that element's sites, in the structure's order.", "The formation energy is relative to bcc V and antiferromagnetic bcc Cr.", "r²SCAN puts the magnetic metals Cr, Fe and Co too low in energy beside many of their compounds, so one that has been made can seem unstable, most of all where that element is among its competing phases. In our tests, the formation energies of CoSb, Co₂P, Zr₂Co, HfCo₂, FeGe, FeSi and Cr₃Si lay about 0.1 to 0.2 eV per atom above measured ones, but those of Pt's alloys with Cr or Fe (CrPt₃, FePt, FePt₃ and Fe₃Pt) lay about as far below."], "caution": "Some of these results are doubtful; see the notes after them.", "structure": {"cell": {"a": 2.929, "b": 4.162, "c": 8.339}, "sites": [["V", "2a", 0, 0, 0], ["V", "4j", 0.5, 0, 0.2607], ["Cr", "2c", 0.5, 0.5, 0]], "relaxed_in": "r²SCAN", "before_relaxation": {"source": "a calculated one from the Alexandria database", "space_group": "Immm", "cell": {"a": 2.951, "b": 4.184, "c": 8.376}, "sites": [["V", "2a", 0, 0, 0], ["V", "4j", 0.5, 0, 0.2591], ["Cr", "2c", 0.5, 0.5, 0]]}}, "values": {"formation_energy_eV_per_atom": 0.016, "energy_above_hull_meV_per_atom": 16, "cohesive_energy_eV_per_atom": 4.36, "band_gap_eV": 0.0, "states_at_fermi_level_per_eV_per_atom": 1.16, "unenhanced_sommerfeld_coefficient_mJ_per_K2_per_mol_of_atoms": 2.74, "density_g_per_cm3": 6.69, "volume_Å3_per_atom": 12.71, "magnetic_order": "none", "dimensions_of_bonding": 3, "is_polar": false, "nearest_neighbours_Å": {"V–Cr": 2.48}, "neighbours": {"V1": "4 Cr at 2.54 Å and 10 V (4 at 2.62, 4 at 2.88 and 2 at 2.93 Å)", "V2": "4 Cr (2 at 2.48 and 2 at 3.01 Å) and 10 V at 2.55 to 2.93 Å", "Cr": "12 V (4 at 2.48, 4 at 2.54 and 4 at 3.01 Å) and 2 Cr at 2.93 Å"}, "lowest_mixture_of_other_formulas": [{"formula": "V", "share_of_atoms": 0.75}, {"formula": "Cr", "share_of_atoms": 0.25}], "energy_above_that_mixture_meV_per_atom": 16}, "notes_on_the_results": {"notes": ["In a separate calculation of its elastic constants at 0 K, a strain lowered the structure's energy, so it came out mechanically unstable. These values are for it undistorted.", "Another structure of this formula, one from the Materials Project in space group R-3m, lies 3 meV per atom below the crystal, which counts as a tie, and its volume is about 3% larger.", "The relaxed crystal is itself among the listed phases, one from Alexandria.", "No lower state came from starting with parallel or opposed spins."]}, "run_times": {"relaxation_and_ground_state": ["The learned potential PET-OMat, first guess at the structure, which DFT may not use (4 atoms): 10 s on 4 vCPUs (AMD EPYC).", "r²SCAN single point, 26 runs: from 5 s (4 atoms, 648 k-points, light settings) to 39 s (8 atoms, 288 k-points, spin-polarised, light settings) on 4 vCPUs (AMD EPYC), summing to 5.4 min.", "r²SCAN single point, 7 runs (spin-polarised, light settings): from 9 s (8 atoms, 400 k-points) to 46 s (16 atoms, 256 k-points) on 16 vCPUs (AMD EPYC), summing to 2.4 min.", "r²SCAN relaxation (4 atoms, 960 k-points, 6 steps): 13 s on 4 vCPUs (AMD EPYC).", "r²SCAN relaxation, 7 runs: from 15 s (4 atoms, 648 k-points, spin-polarised, 11 steps) to 41 s (8 atoms, 384 k-points, spin-polarised, 10 steps) on 16 vCPUs (AMD EPYC), summing to 2.5 min.", "r²SCAN single point, 2 runs (4 atoms, spin-polarised, light settings): 23 s (540 k-points) and 33 s (576 k-points) on 4 vCPUs (AMD EPYC).", "r²SCAN single point with band energies (4 atoms, 960 k-points, bands at 639 k-points): 11 s on 4 vCPUs (AMD EPYC).", "Together these used 1.8 vCPU-hours."]}}